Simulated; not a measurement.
{"formula": "Ti3Fe2Co", "space_group": "P-3m1", "property": "plasma frequency and Fermi velocity", "method": {"name": "r²SCAN", "program": "The DFT code and BoltzTraP2 26.3.1", "known_error": "In our tests on 28 metals, its plasma frequencies missed the measured ones by 13% in the median and were mostly too high, most of all in the magnets Fe and FeSn, at 1.7 and 2.6 times the measured."}, "notes": ["BoltzTraP2 interpolated the bands from 2719 irreducible k-points. The sums over the Fermi surface are at 300 K, without spin–orbit coupling. The plasma frequency is Drude's, unscreened. All electrons are taken to have one mean free path λ, which isn't calculated. Correlations that make electrons heavier are left out.", "These are the figures of the magnetic order that is given, and can change much with that order.", "The remaining notes are on the crystal's structure and ground state.", "r²SCAN puts the magnetic metals Cr, Fe and Co too low in energy beside many of their compounds, so one that has been made can seem unstable, most of all where that element is among its competing phases.", "r²SCAN can give a metal moments that are too large, or that the real one lacks, and can choose the wrong order."], "structure": {"cell": {"a": 4.205, "c": 10.304}, "sites": [["Ti", "2c", 0, 0, 0.2478], ["Ti", "2d", "1/3", "2/3", 0.0818], ["Ti", "2d", "1/3", "2/3", 0.5837], ["Fe", "1a", 0, 0, 0], ["Fe", "1b", 0, 0, 0.5], ["Fe", "2d", "1/3", "2/3", 0.8326], ["Co", "2d", "1/3", "2/3", 0.3329]], "relaxed_in": "r²SCAN", "starting_structure": "a calculated one from the Alexandria database"}, "values": {"plasma_frequency_eV": 3.76, "rms_fermi_velocity_1e5_m_per_s": 4.17, "resistivity_times_mean_free_path_1e-16_ohm_m2": 15.4, "lowest_plasma_frequency_eV": 3.73, "highest_plasma_frequency_eV": 3.77, "resistivity_times_mean_free_path_along_best_axis_1e-16_ohm_m2": 15.3, "resistivity_times_mean_free_path_along_worst_axis_1e-16_ohm_m2": 15.6, "spin_polarisation_of_current_percent": 58}, "ground_state": {"method": "r²SCAN", "program": "dft", "energy_above_hull_meV_per_atom": 4, "magnetic_order": "ferrimagnetic"}, "notes_on_the_results": {"notes": ["The plasma frequency is 3.77 eV in the ab plane and 3.73 along c, with a root mean square of 3.76.", "The resistivity times λ is 15.3 × 10⁻¹⁶ Ω m² in the ab plane and 15.6 along c, with a harmonic mean of 15.4.", "The mean plasma frequency is 3.34 eV for the majority spin and 1.72 eV for the minority spin, which add in squares. In these sums the two spins have 0.33 and 0.08 states per eV and atom, with root-mean-square velocities of 4.15 and 4.25 × 10⁵ m/s. With one relaxation time, the current's spin polarisation is 58%, in favour of the majority spin."]}, "run_times": {"this_property": ["r²SCAN single point with band energies, 16 runs (12 atoms, 576 k-points, spin-polarised): from 18 s (bands at 68 k-points) to 73 s (bands at 453 k-points) on 16 vCPUs, summing to 9.4 min.", "BoltzTraP2, band interpolation and Boltzmann transport, 5 runs (12 atoms): from 6 s (13 bands, 68 irreducible k-points) to 57 s (14 bands, 2,719 irreducible k-points) on 4 vCPUs (AMD EPYC), summing to 91 s.", "Together these used 2.6 vCPU-hours."]}}